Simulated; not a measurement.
{"material": "amorphous SiO₂/largely crystalline HfO₂ with an oxide layer of 75% Ac and 25% Mg", "family": "dipole layers between amorphous silica and largely crystalline hafnia", "design": {"dopant": "Mg", "codopant": "Ac", "share": 75}, "added_cations_1e14_per_cm2": {"Ac": 5.44, "Mg": 1.81}, "method": "Learned potentials made this structure. NEP89 quenched the two films, and PET-MAD relaxed them, and then, with every mass set to 25 u, melted the middle of the stack at 5000 K, held it at 3200 K for 4.5 ps, cooled it to 1400 K in 9 ps and then to 100 K, and relaxed it. r²SCAN at 500 eV (PAW, Γ point, dipole correction) then relaxed it for up to 12 steps, towards 0.12 eV/Å. Atoms tagged 0 stayed where the potentials put them, and those tagged 2 moved as one body. The undoped stacks' and crystalline oxides' values were calculated beforehand in the DFT code, with the same PAW files. A threshold shift is the vacuum step of a blank, which is the same stack with a layer of HfO₂, less this stack's.", "check_against_measurements": "This method missed its check: for six elements, differences between mean shifts were 0.32 V off, where 0.25 was allowed and predicting no change gives 0.44. That supports a large change's direction, and not its size. The other quantities are unchecked. No measured shift was compared for Ac.", "limits": "There is no silicon channel, gate metal or fixed charge, and the layer was put at the interface by hand. The potentials have no explicit long-range electrostatics. PET-MAD's energies favour large dipoles more than r²SCAN's do, so it probably exaggerates differences between layers. The slab's free faces can set its gap. The melt's height is fixed by an assumed volume for each oxide, which the added thickness mostly repeats.", "note": "This is one small glass. Its step scatters from glass to glass by 0.6 to 1.2 V, depending on the layer, so only the mean of many is a prediction. A state's shares are as the DFT code divides it among the atoms, and another division would give other shares.", "zero_of_the_shifts": "The blank only adds HfO₂ to HfO₂, which should shift nothing, yet its vacuum step lies 0.26 ± 0.05 V from that of the stack with no layer, for an unknown cause. So the zero of these shifts is unsure by about that much, and those from the blank were mostly more negative than the measured ones.", "threshold_shift_of_all_cells_V": {"mean": -0.437, "standard_error": 0.076, "cells": 127, "mean_from_the_stack_with_no_layer": -0.168}, "r2SCAN": {"vacuum_step_hafnia_less_silica_eV": -0.178, "slab_gap_eV": 4.298, "highest_filled_state_shares": {"O": 0.95, "Si": 0.0, "Hf": 0.04, "Ac": 0.0, "Mg": 0.0}, "lowest_empty_state_shares": {"O": 0.66, "Si": 0.16, "Hf": 0.05, "Ac": 0.11, "Mg": 0.01}, "threshold_shift_V": -0.79, "largest_force_left_eV_per_angstrom": 0.152, "dopants": {"Ac": {"effective_coordination_number": 5.76, "oxygen_bond_angstrom": 2.549, "share_of_its_oxygens_on_Si": 0.45, "share_of_its_oxygens_on_Hf": 0.58}, "Mg": {"effective_coordination_number": 3.81, "oxygen_bond_angstrom": 1.983, "share_of_its_oxygens_on_Si": 0.0, "share_of_its_oxygens_on_Hf": 0.88}}, "Si_O_Si_bridges": 41, "oxygens_on_one_Si": 14, "O_O_bonds": 0}, "structure_from_the_learned_potentials": {"cell_angstrom": [10.5, 10.5, 30.0], "elements": "O O O Si O O Si O O Si Si Si O O Si Si O Si O Si O Si Si Si O O Si O Si O O O Si Si O O Si O O Si O O Si O O O O O O O O O O Si O Si Si O O Si O O O O O O O O Si O O O O Hf Hf O O O O O O O O Hf Hf O O Hf O O O Hf O O O O Hf Hf O O O O Hf O Hf O O O Hf O Hf Hf O O O O O Hf Hf Hf O O O Hf Hf O O Hf O Hf O O O Hf O Hf O O O O Hf O Hf O O O Ac O Ac Ac Ac O Mg O O O Mg O Ac O O Ac O", "tags": "0110111100111100010000100000110111010111101111010000110011100111100010102121122122212112121111111122221112222122121112211221221112222211211222111111111111111111111", "positions_angstrom": [[9.99, 1.163, 5.659], [6.702, 2.853, 13.977], [4.856, 9.095, 13.141], [6.334, 0.602, 7.449], [10.408, 8.24, 9.62], [1.548, 2.295, 16.439], [10.402, 6.723, 10.905], [0.44, 1.126, 12.491], [8.33, 4.993, 8.152], [7.31, 4.896, 9.416], [0.103, 1.777, 9.629], [5.988, 9.431, 9.658], [8.24, 1.037, 12.55], [10.296, 3.084, 10.533], [10.016, 8.405, 8.04], [2.273, 7.023, 7.269], [2.165, 5.665, 6.371], [7.341, 7.283, 11.161], [5.89, 4.426, 8.735], [10.462, 2.546, 6.448], [2.137, 4.033, 8.44], [7.879, 7.685, 6.226], [4.867, 7.475, 12.7], [8.198, 4.75, 6.535], [9.816, 9.944, 7.539], [5.176, 10.099, 6.897], [4.969, 8.501, 7.119], [7.59, 0.715, 6.43], [5.35, 1.988, 14.384], [6.854, 6.33, 9.972], [8.616, 7.689, 7.663], [9.766, 9.418, 12.72], [9.398, 3.997, 11.517], [9.607, 0.34, 11.964], [2.608, 6.528, 8.794], [7.995, 4.158, 10.681], [9.007, 10.452, 6.214], [1.238, 10.258, 15.224], [4.33, 6.389, 13.763], [8.212, 2.218, 13.68], [2.852, 0.092, 12.06], [3.49, 7.952, 6.674], [4.566, 8.094, 17.483], [8.895, 7.111, 11.377], [9.658, 0.581, 10.311], [4.997, 1.223, 12.991], [8.546, 9.016, 5.462], [2.466, 2.763, 12.488], [6.987, 0.029, 8.814], [0.841, 7.789, 7.318], [8.214, 6.169, 5.692], [1.482, 3.083, 6.087], [4.004, 7.505, 11.361], [4.485, 10.399, 12.261], [6.249, 7.796, 6.381], [5.566, 3.624, 7.336], [1.904, 5.203, 9.528], [7.054, 8.778, 10.63], [1.618, 1.321, 10.16], [2.477, 4.132, 6.856], [10.492, 2.224, 8.031], [6.468, 7.066, 12.514], [5.685, 0.962, 15.561], [4.906, 10.203, 10.642], [1.139, 7.374, 11.736], [5.664, 2.043, 7.649], [4.088, 3.887, 6.708], [4.992, 8.235, 8.708], [1.882, 1.471, 11.837], [6.736, 4.058, 6.288], [2.644, 4.958, 10.874], [9.41, 3.754, 6.105], [3.554, 0.346, 22.524], [3.436, 0.514, 20.348], [2.142, 5.602, 23.009], [4.872, 7.643, 19.012], [5.026, 10.382, 19.435], [8.763, 2.104, 24.489], [8.765, 9.1, 24.49], [2.14, 5.51, 20.892], [1.027, 0.353, 22.724], [6.278, 3.854, 22.724], [0.705, 9.103, 24.536], [8.965, 9.702, 17.684], [10.059, 0.352, 24.116], [5.899, 8.782, 16.88], [7.337, 9.073, 20.939], [2.143, 9.102, 23.009], [8.338, 7.807, 18.338], [8.764, 5.604, 24.491], [0.727, 8.854, 17.484], [0.721, 5.308, 19.283], [7.602, 2.003, 20.758], [4.654, 2.314, 20.211], [4.705, 5.254, 20.354], [3.656, 1.378, 17.474], [8.424, 7.545, 20.331], [1.964, 6.692, 16.571], [8.806, 7.347, 22.532], [3.513, 9.1, 24.482], [8.807, 0.348, 22.533], [0.704, 2.103, 24.537], [1.766, 0.351, 17.065], [1.119, 7.284, 14.874], [5.395, 0.172, 17.361], [6.279, 0.355, 22.724], [3.553, 3.85, 22.526], [1.025, 3.852, 22.721], [4.806, 7.352, 24.111], [10.406, 6.995, 20.072], [7.394, 9.104, 23.017], [2.141, 2.104, 23.009], [9.728, 9.583, 19.708], [5.952, 2.103, 24.537], [8.855, 1.824, 15.072], [0.355, 5.741, 9.622], [2.346, 4.045, 18.649], [4.806, 0.352, 24.109], [10.059, 3.852, 24.115], [0.049, 8.94, 14.52], [5.13, 4.023, 17.471], [1.028, 7.352, 22.723], [6.28, 7.354, 22.726], [3.346, 3.751, 20.417], [4.806, 3.852, 24.11], [5.953, 5.602, 24.538], [9.103, 8.661, 15.871], [1.033, 8.682, 19.42], [2.102, 2.132, 20.922], [7.393, 2.104, 23.016], [3.511, 2.101, 24.48], [3.513, 5.604, 24.481], [0.706, 5.601, 24.536], [10.058, 7.352, 24.115], [2.38, 4.91, 15.86], [3.661, 6.985, 20.376], [3.555, 7.348, 22.524], [8.017, 5.135, 16.426], [1.768, 0.19, 19.209], [8.804, 3.851, 22.533], [7.394, 5.603, 23.018], [5.953, 9.105, 24.537], [3.299, 3.309, 16.85], [7.545, 5.812, 20.751], [4.044, 6.833, 16.62], [7.348, 0.344, 18.153], [9.873, 3.206, 16.613], [3.499, 9.344, 17.318], [6.68, 3.967, 19.564], [2.382, 8.689, 10.279], [10.048, 1.535, 20.332], [9.936, 3.776, 19.207], [8.982, 6.762, 16.837], [4.325, 3.138, 14.929], [9.033, 3.443, 12.995], [10.157, 0.898, 17.703], [6.772, 0.282, 20.218], [10.306, 5.268, 11.942], [2.218, 5.074, 13.085], [0.242, 5.841, 17.376], [2.613, 8.941, 20.812], [5.847, 5.221, 15.507], [2.233, 6.998, 18.803]]}, "structure_after_r2SCAN": {"cell_angstrom": [10.5, 10.5, 30.0], "elements": "O O O Si O O Si O O Si Si Si O O Si Si O Si O Si O Si Si Si O O Si O Si O O O Si Si O O Si O O Si O O Si O O O O O O O O O O Si O Si Si O O Si O O O O O O O O Si O O O O Hf Hf O O O O O O O O Hf Hf O O Hf O O O Hf O O O O Hf Hf O O O O Hf O Hf O O O Hf O Hf Hf O O O O O Hf Hf Hf O O O Hf Hf O O Hf O Hf O O O Hf O Hf O O O O Hf O Hf O O O Ac O Ac Ac Ac O Mg O O O Mg O Ac O O Ac O", "tags": "0110111100111100010000100000110111010111101111010000110011100111100010102121122122212112121111111122221112222122121112211221221112222211211222111111111111111111111", "positions_angstrom": [[9.99, 1.163, 5.659], [6.685, 2.889, 13.729], [4.885, 9.133, 13.072], [6.334, 0.602, 7.449], [10.389, 8.267, 9.608], [1.792, 1.91, 15.861], [10.405, 6.732, 10.954], [0.344, 0.96, 12.386], [8.33, 4.993, 8.152], [7.31, 4.896, 9.416], [0.083, 1.777, 9.604], [5.975, 9.423, 9.635], [8.139, 1.101, 12.318], [10.35, 3.101, 10.504], [10.016, 8.405, 8.04], [2.273, 7.023, 7.269], [2.165, 5.665, 6.371], [7.323, 7.282, 11.132], [5.89, 4.426, 8.735], [10.462, 2.546, 6.448], [2.137, 4.033, 8.44], [7.879, 7.685, 6.226], [4.853, 7.519, 12.616], [8.198, 4.75, 6.535], [9.816, 9.944, 7.539], [5.176, 10.099, 6.897], [4.969, 8.501, 7.119], [7.59, 0.715, 6.43], [5.298, 2.065, 14.072], [6.83, 6.333, 9.94], [8.616, 7.689, 7.663], [9.488, 9.349, 12.449], [9.456, 4.006, 11.5], [9.462, 0.297, 11.796], [2.608, 6.528, 8.794], [8.041, 4.18, 10.673], [9.007, 10.452, 6.214], [1.355, 9.79, 14.746], [4.304, 6.407, 13.619], [8.169, 2.186, 13.526], [2.808, -0.006, 12.003], [3.49, 7.952, 6.674], [4.625, 7.922, 17.012], [8.862, 7.024, 11.332], [9.551, 0.627, 10.163], [4.982, 1.275, 12.699], [8.546, 9.016, 5.462], [2.362, 2.628, 12.424], [6.987, 0.029, 8.814], [0.841, 7.789, 7.318], [8.214, 6.169, 5.692], [1.482, 3.083, 6.087], [4.035, 7.604, 11.252], [4.456, 10.382, 12.148], [6.249, 7.796, 6.381], [5.566, 3.624, 7.336], [1.942, 5.201, 9.545], [7.04, 8.779, 10.608], [1.568, 1.213, 10.102], [2.477, 4.132, 6.856], [10.492, 2.224, 8.031], [6.46, 7.072, 12.482], [5.484, 1.041, 15.288], [4.856, 10.214, 10.529], [0.994, 7.557, 11.856], [5.664, 2.043, 7.649], [4.088, 3.887, 6.708], [4.992, 8.235, 8.708], [1.801, 1.336, 11.788], [6.736, 4.058, 6.288], [2.733, 4.955, 10.846], [9.41, 3.754, 6.105], [3.713, 0.117, 22.035], [3.523, 0.336, 19.718], [2.3, 5.374, 22.52], [4.98, 7.475, 18.526], [5.18, 10.102, 19.016], [8.921, 1.875, 24.0], [8.923, 8.871, 24.001], [2.301, 5.264, 20.441], [1.185, 0.124, 22.235], [6.436, 3.625, 22.235], [0.863, 8.875, 24.047], [9.036, 9.451, 17.164], [10.217, 0.123, 23.627], [5.932, 8.614, 16.35], [7.458, 8.835, 20.471], [2.301, 8.873, 22.52], [8.405, 7.563, 17.838], [8.922, 5.375, 24.002], [0.86, 8.448, 17.057], [0.793, 5.017, 18.937], [7.767, 1.739, 20.299], [4.857, 2.094, 19.784], [4.861, 5.055, 19.856], [3.668, 1.161, 17.474], [8.53, 7.321, 19.831], [1.959, 6.524, 16.294], [8.964, 7.118, 22.043], [3.671, 8.871, 23.993], [8.965, 0.119, 22.044], [0.863, 1.874, 24.048], [1.819, 0.039, 16.59], [1.051, 6.85, 14.563], [5.468, -0.013, 16.989], [6.437, 0.126, 22.235], [3.712, 3.621, 22.037], [1.184, 3.624, 22.232], [4.965, 7.124, 23.622], [10.496, 6.734, 19.675], [7.553, 8.875, 22.528], [2.299, 1.875, 22.52], [9.789, 9.304, 19.2], [6.111, 1.874, 24.048], [8.711, 1.665, 14.911], [0.416, 5.796, 9.667], [2.403, 3.776, 18.248], [4.964, 0.123, 23.62], [10.217, 3.623, 23.626], [0.147, 8.56, 13.936], [5.208, 3.78, 17.09], [1.186, 7.123, 22.234], [6.438, 7.125, 22.237], [3.555, 3.53, 19.946], [4.965, 3.623, 23.621], [6.111, 5.373, 24.049], [9.241, 8.39, 15.377], [1.112, 8.402, 19.01], [2.254, 1.917, 20.424], [7.551, 1.875, 22.527], [3.67, 1.872, 23.991], [3.672, 5.375, 23.992], [0.864, 5.372, 24.047], [10.217, 7.123, 23.626], [2.296, 4.636, 15.689], [3.813, 6.764, 19.904], [3.714, 7.119, 22.036], [8.167, 4.888, 16.059], [1.761, -0.107, 18.747], [8.962, 3.622, 22.044], [7.552, 5.374, 22.529], [6.111, 8.876, 24.048], [3.388, 3.062, 16.526], [7.687, 5.59, 20.295], [4.034, 6.647, 16.235], [7.436, 0.104, 17.666], [10.129, 3.072, 16.157], [3.579, 9.19, 16.875], [6.906, 3.698, 19.089], [2.363, 8.743, 10.183], [10.203, 1.225, 19.88], [10.008, 3.49, 18.762], [9.146, 6.529, 16.363], [4.284, 3.247, 14.521], [9.13, 3.395, 12.967], [10.311, 0.57, 17.14], [6.882, 0.048, 19.8], [10.356, 5.276, 11.95], [2.331, 4.924, 13.107], [0.287, 5.602, 17.089], [2.726, 8.725, 20.337], [5.97, 5.17, 15.213], [2.333, 6.742, 18.428]]}, "run_times": ["melt and quench of 2 cells with the learned potential PET-MAD, 64 runs (163 atoms): 2,132 to 4,833 s each on 4 vCPUs (AMD EPYC, Intel Xeon).", "r²SCAN relaxation, 127 runs (163 atoms): 269 to 2,180 s each on 16 vCPUs (AMD EPYC, Intel Xeon).", "HSE06 single point, 4 runs (163 atoms): 701 to 1,604 s each on 16 vCPUs (AMD EPYC, Intel Xeon)."]}